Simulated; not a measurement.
{"formula": "Sc3Ni4Si4", "space_group": "Immm", "property": "surface energy and work function", "of": {"face": "(1 0 0)", "termination": "Sc3Ni4Si4, with Sc3Ni4Si4 at 1.91 Å beneath it as cut"}, "method": {"name": "r²SCAN on a slab", "program": "dft", "known_error": "In our r²SCAN tests, work functions were 0.2 eV too low on average and up to 0.7 (37 faces of 16 crystals), and five elements' mean surface energies within 21% of measurement; compounds' are untested."}, "notes": ["The slab has no spin, so any moment that Ni would take up at the face is left out.", "The surface stress is rough: in our test on one face of a metal, it went from 0.8 to 1.9 N/m with the mesh and the thickness.", "The cut breaks 19.8 Sc–Ni (2.81 to 3.20 Å), 19.8 Sc–Si (2.72 to 2.77 Å), 9.9 Ni–Si (2.36 Å) and 4.9 Ni–Ni (2.74 Å) bonds per nm², for the two new faces together.", "The slab is bare and stoichiometric. A learned potential (PET-OMat) chose its cut and starting positions, from which r²SCAN relaxed it. A reconstruction may have been missed, and no other thickness was tried."], "values": {"surface_energy_J_per_m2": 2.13, "work_function_eV": 4.31, "tensile_surface_stress_averaged_over_directions_N_per_m": 1.9, "outer_atoms_move_out_from_slab_middle_A": {"Si": {"least": 0.06, "greatest": 0.21}, "Ni": -0.26, "Sc": {"least": -0.12, "greatest": 0.02}}}, "structure": {"cell": {"a": 3.831, "b": 6.436, "c": 12.578}, "sites": [["Sc", "2a", 0, 0, 0], ["Sc", "4j", 0.5, 0, 0.3739], ["Ni", "8l", 0, 0.3036, 0.3229], ["Si", "4h", 0, 0.1895, 0.5], ["Si", "4i", 0, 0, 0.2199]], "relaxed_in": "r²SCAN", "starting_structure": "a calculated one from the Materials Project", "slab": {"atoms": 66, "thickness_A": 11.5, "surface_cell": {"a": 6.44, "b": 12.58, "gamma": 90.0}}}, "ground_state": {"method": "r²SCAN", "program": "dft", "energy_above_hull_meV_per_atom": 0, "magnetic_order": "none"}, "run_times": {"this_property": ["The learned potential PET-OMat, first guess at the structure, which DFT may not use (11 atoms): 8 s on 4 vCPUs (Intel Xeon).", "The learned potential PET-OMat, screening and relaxations of candidate slabs, 3 runs (at most 112 atoms): from 23 s (1 face) to 4.4 min (13 faces) on 16 vCPUs (AMD EPYC), summing to 5.7 min.", "r²SCAN relaxation in a fixed cell, 3 runs (cell with vacuum, 5 steps): from 41 s (22 atoms, 60 k-points) to 77 s (55 atoms, 20 k-points) on 16 vCPUs (Intel Xeon), summing to 3.0 min.", "r²SCAN single point, 6 runs: from 36 s (11 atoms, 1,485 k-points) to 2.0 min (55 atoms, 48 k-points, cell with vacuum) on 16 vCPUs (Intel Xeon), summing to 7.2 min.", "Together these used 4.2 vCPU-hours.", "These runs were for 3 cuts of its faces together."]}}